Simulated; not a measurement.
{"formula": "Tc", "space_group": "P6_3/mmc", "property": "relaxed structure and ground state", "method": {"name": "vdW-DF-cx", "program": "VASP 6.6.1", "in_general": "The crystal is relaxed with density functional theory in VASP, a plane-wave PAW code, using vdW-DF-cx, a nonlocal van der Waals functional, with spin. DFT starts from a learned potential's guess (PET-MAD or PET-OMat) where that lies near the starting structure, and from the starting structure too where the guess goes far. A few collinear magnetic orders are tried wherever a moment survives, and the relaxation keeps the starting symmetry unless such an order lowers it. All this is at 0 K, for perfectly ordered crystals, without zero-point energy, spin–orbit coupling or a Hubbard U. VASP gives the energies, forces and stresses, and our own optimiser moves the atoms and the cell, with the stress corrected for the finite cutoff."}, "notes": ["Technetium has no stable isotope, so this crystal is radioactive."], "structure": {"cell": {"a": 2.729, "c": 4.366}, "sites": [["Tc", "2c", "1/3", "2/3", 0.25]], "relaxed_in": "vdW-DF-cx", "starting_structure": "a measured one from the Crystallography Open Database", "before_relaxation": {"space_group": "P6_3/mmc", "cell": {"a": 2.74, "c": 4.398}, "sites": [["Tc", "2c", "1/3", "2/3", 0.25]]}}, "values": {"volume_Å3_per_atom": 14.08, "density_g_per_cm3": 11.55, "formation_energy_eV_per_atom": 0.0, "band_gap_eV": 0.0, "magnetic_order": "none"}, "measured": ["Measured at an unlisted temperature: a = 2.740 Å and c = 4.398 Å (Trzebiatowski and Rudzinski, Journal of the Less-Common Metals 6, 244, 1964; COD 1541062). The relaxed volume is 1.5% smaller."], "notes_on_the_results": {"notes": ["Relaxed Tc: space group P6_3/mmc, 2 atoms in the primitive cell, 14.08 Å³ per atom, 11.55 g/cm³", "Neighbours: Tc has 12 Tc (6 at 2.69 and 6 at 2.73 Å) [anticuboctahedron].", "Formation energy: 0.000 eV per atom, from hcp Tc (space group P6_3/mmc).", "Magnetism: no moments. No lower state came from starting with parallel or opposed spins.", "Band gap (vdW-DF-cx): none, so it is a metal. The density of states at the Fermi level, averaged over about 0.1 eV, is 0.93 per eV per atom."]}, "run_times": {"this_calculation": ["VASP, vdW-DF-cx single point, 6 runs (light settings): from 13 s (2 atoms, 245 k-points, spin-polarised) to 2.1 min (4 atoms, 882 k-points, spin-polarised) on 16 vCPUs (AMD EPYC), summing to 4.7 min.", "The learned potential PET-OMat, finite-difference Hessian to precondition DFT's relaxation, 2 runs (2 atoms): 10 s each on 4 vCPUs (AMD EPYC).", "VASP, vdW-DF-cx relaxation, 2 runs (2 atoms, 4 steps): 63 s (2,025 k-points) and 93 s (4,332 k-points) on 16 vCPUs (AMD EPYC).", "VASP, vdW-DF-cx single point with band energies (2 atoms, 1,764 k-points, bands at 300 k-points): 29 s on 16 vCPUs (AMD EPYC).", "Together these used 2.1 vCPU-hours."]}}